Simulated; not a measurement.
{"formula": "Zr10Al6O", "space_group": "P-31m", "property": "magnetic ground state among collinear orders", "method": {"name": "r²SCAN", "program": "dft", "known_error": "On metals with no moment on V to Ni or in an f shell in our tests, it told rightly whether a magnet has a net moment or is an antiferromagnet in 4 of 7, gave moments to 7 of 18 that have no magnetic order, and made weak magnets' moments several times too large. Its competing phases and elements may have used one too. Put on one zero, their energies agreed within 0.13 meV per atom in nine of ten, but about one magnetic run in fifty ended in another state."}, "notes": ["The moments are spins alone, and a site's is that within a sphere whose radius is about 0.4 of its atom's shortest bond.", "A label such as Zr2 counts that element's sites, in the structure's order."], "caution": "Some of these results are doubtful; see the notes after them.", "values": {"magnetic_order": "antiferromagnetic", "kind_of_order_is_decided_in_this_method": true, "net_moment_μB_per_formula_unit": 0.0, "site_moments_μB": {"Zr2": [0.24, -0.24]}, "list_of_orders": [{"order": "the ground state's order (spins opposed in all of the Zr2–Zr2 pairs at 4.77 Å and all at 5.58 Å)", "energy_meV_per_magnetic_atom": -7.8}, {"order": "spins opposed in none of the Zr2–Zr2 pairs at 4.77 Å and all at 5.58 Å", "energy_meV_per_magnetic_atom": -3.0}, {"order": "no moments", "energy_meV_per_magnetic_atom": 0}]}, "structure": {"cell": {"a": 8.261, "c": 5.577}, "sites": [["Zr", "2c", "1/3", "2/3", 0], ["Zr", "2d", "1/3", "2/3", 0.5], ["Zr", "6k", 0.2329, 0, 0.2461], ["Al", "6k", 0.3987, 0, 0.746], ["O", "1a", 0, 0, 0]], "relaxed_in": "r²SCAN", "starting_structure": "a calculated one from the Materials Project"}, "ground_state": {"method": "r²SCAN", "program": "dft", "energy_above_hull_meV_per_atom": 42}, "notes_on_the_results": {"notes": ["By their coarse meshes of k-points, the list's energies can be several meV off.", "Another structure of this formula, one from the Materials Project in space group P-3m1, lies 12 meV per atom below the crystal.", "Spins are opposed in all of the Zr2–Zr2 pairs at 4.77 Å and in all at 5.58 Å. DFT often gives a metal weak moments that the real one lacks, so this one's may not be real.", "This is the lowest state found from ten collinear starts. The list's distances and energies, per magnetic atom, are from rougher runs with fewer k-points, on the structure relaxed from parallel spins. With the full k-points, and relaxed only where that promised a gain, this state lies 5.4 meV per magnetic atom below the state without moments. Relaxing this order promised next to no gain, so its structure is the one to which the parallel start relaxed. The atoms that count as magnetic here are 1/5 of the Zr."]}}